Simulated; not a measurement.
{"formula": "Al8SbAs7", "space_group": "F-43m", "property": "a dopant's or impurity's charge states, levels and formation energy", "of": {"defect": "interstitial Ru"}, "series": ["Guests between the atoms in Al8SbAs7 (F-43m)", "Ru between the atoms in different crystals"], "results": {"r²SCAN": {"method": {"name": "r²SCAN supercell at one k-point, searched from several starting structures in PBEsol, corrected for its size, and set against HSE06's band edges, with the energies of the states that are stable or nearly so from a larger supercell of 128 atoms at four k-points", "program": "VASP 6.6.1 for the supercells and the alignment of the band edges, and our DFT code for the host's permittivities, gap in HSE06 and competing phases, with our own scripts for the search, the relaxations and the size correction", "known_error": "As it's run here, against 10 measured levels of interstitials (all in Si or Ge), this method was 0.08 eV off on average, or 7% of the gap (18% at worst), where guessing mid-gap is 27% off. Any that it didn't find in the gap (2) count as at its edge. That passed our mark. As it's run here, against 33 measured levels of 4d and 5d metals on a site (21 in Si or Ge), this method was 0.18 eV off on average, or 14% of the gap (35% at worst), and mostly too high, where guessing mid-gap is 26% off. Any that it didn't find in the gap (5) count as at its edge. That passed our mark. The tests of the method as it's run here weren't blind: the calculation, and our rules for which values count, were refined after results on those cases had been seen, though nothing was fitted to them. Formation energies were checked only for 8 interstitial 3d metals in Si, and were 0.43 eV (16%) from measured ones on average, and mostly too low.", "formation_energies": "They are VASP's, all lowered by 0.04 eV, which is our DFT code's difference from it on single points at a charge of +1, each with its own elements. That is because VASP's PAW files here are lighter."}, "values": {"host_band_gap_in_HSE06_eV": 1.65, "stable_charges": [2, 1, 0], "transition_levels": [{"charges": "+2/+1", "above_valence_band_eV": 0.44, "below_conduction_band_eV": 1.21}, {"charges": "+1/0", "above_valence_band_eV": 0.89, "below_conduction_band_eV": 0.76}], "formation_energy_with_fermi_level_at_valence_band_top_eV": {"+2": 2.02, "+1": 2.46, "0": 3.35, "-1": 5.33, "-2": 7.12}, "formation_energy_with_fermi_level_in_mid_gap_eV": 3.29, "growth_for_these_energies": {"favours_the_defect": "most", "chemical_potentials_from_elements_at_0_K_eV": {"Ru": -1.22}, "in_equilibrium_with": ["the phases into which the crystal would decompose, in its place", "elemental Sb", "solid AlSb from the Materials Project", "solid RuAl₂ from the Materials Project"]}, "unpaired_electrons": {"+2": 0, "+1": 1, "0": 2}, "capture_of_a_carrier": {"check_of_the_relaxation_energy": {"method": "r²SCAN in VASP, on its own structures, corrected for each cell's size", "in_the_first_supercell_at_one_k_point_eV": 0.14, "in_128_atoms_with_four_k_points_eV": 0.14}, "charge_before": 0, "captures": "hole", "zero_phonon_line_eV": 0.89, "relaxation_energy_eV": 0.14, "mean_phonon_energy_meV": 35, "huang_rhys_factor": 4.0, "classical_barrier_to_nonradiative_capture_eV": 0.99, "emission_peak_if_radiative_eV": 0.75, "emission_width_at_300_K_eV": 0.22}}, "bader_charges": {"method": "Bader's partition of r²SCAN's density in our DFT code, on VASP's structures and spins, in units of e. They are usually much smaller than formal charges.", "by_the_cell's_charge": {"+2": {"guest": -0.4, "nearest_neighbours": [{"element": "Al", "count": 4, "mean_charge": 2.11, "in_the_perfect_crystal": 2.08}, {"element": "Sb", "count": 1, "mean_charge": -1.62, "in_the_perfect_crystal": -1.97}, {"element": "As", "count": 5, "mean_charge": -1.87, "in_the_perfect_crystal": -2.09}]}, "+1": {"guest": -0.56, "nearest_neighbours": [{"element": "Al", "count": 4, "mean_charge": 2.1, "in_the_perfect_crystal": 2.08}, {"element": "Sb", "count": 1, "mean_charge": -1.68, "in_the_perfect_crystal": -1.97}, {"element": "As", "count": 5, "mean_charge": -1.94, "in_the_perfect_crystal": -2.09}]}, "0": {"guest": -0.71, "nearest_neighbours": [{"element": "Al", "count": 4, "mean_charge": 2.09, "in_the_perfect_crystal": 2.08}, {"element": "Sb", "count": 1, "mean_charge": -1.82, "in_the_perfect_crystal": -1.97}, {"element": "As", "count": 5, "mean_charge": -1.98, "in_the_perfect_crystal": -2.09}]}}}, "second_code": {"method": "Our DFT code repeated the stable states in r²SCAN as single points on VASP's structures and spins, with its own PAW files and its own energies of the elements. It then searched each for a lower electronic state, with the spin free and the atoms held. The structures, the band edges, any change in a larger supercell and any hydrogen-like estimate are taken from the first calculation, so those aren't checked.", "levels_above_valence_band": {"(+2/+1)": {"VASP_eV": 0.44, "dft_eV": 0.41, "difference_as_percent_of_the_gap": -1.8}, "(+1/0)": {"VASP_eV": 0.89, "dft_eV": 0.86, "difference_as_percent_of_the_gap": -1.6}}, "formation_energy_from_the_elements_in_mid_gap": {"VASP_eV": 2.1, "dft_eV": 2.07, "difference_as_percent": -1.7}, "search_by_charge": {"+2": "It found no state more than 0.05 eV lower.", "+1": "It found no state more than 0.05 eV lower.", "0": "It found no state more than 0.05 eV lower."}}, "g0w0": {"method": "Our DFT code ran G₀W₀ from r²SCAN, without spin–orbit coupling, on the host's own cell, with a k-mesh of 2×2×2, and on the defect's closed shells, with the supercell's 64 sites and one k-point. A closed shell's quasiparticle gives the level with the atoms held, and our own code corrects that for the cell's size, taking its charge as a point. VASP's energy of the relaxation that follows is added where an electron leaves, and subtracted where one arrives. A level that takes several electrons at once is the mean of its steps. These levels weren't converged in the cell's size or checked against measurements, and a d or f level can depend strongly on the functional from which G₀W₀ starts.", "host's_gap_eV": 1.96, "levels": {"(+2/+1)": {"r²SCAN's_level_as_percent_of_HSE06's_gap": 27, "G₀W₀'s_level_above_its_valence_band_eV": 0.59, "as_percent_of_its_gap": 30, "steps": [{"from_charge": 2, "to_charge": 1, "G₀W₀'s_level_with_the_atoms_held_eV": 0.8, "r²SCAN's_relaxation_energy_eV": 0.18, "change_in_a_larger_supercell_eV": -0.04}]}}}}, "HSE06": {"method": {"name": "HSE06 supercell at one k-point, with the atoms relaxed from where r²SCAN left them after a search in PBEsol, and corrected for its size, with r²SCAN's changes of energy in a larger supercell of 128 atoms at four k-points", "program": "Our DFT code, after the semilocal runs in VASP 6.6.1, with our own scripts for the search, the relaxations and the size correction", "known_error": "As it's run here, against 9 measured levels of interstitials (all in Si or Ge), this method was 0.13 eV off on average, or 12% of the gap (28% at worst), where guessing mid-gap is 26% off. Any that it didn't find in the gap (2) count as at its edge. That missed our pass mark, since it lacked over a fifth of the levels. It gave no value for 1 more. As it's run here, against 33 measured levels of 4d and 5d metals on a site (21 in Si or Ge), this method was 0.12 eV off on average, or 10% of the gap (32% at worst), and mostly too high, where guessing mid-gap is 26% off. Any that it didn't find in the gap (6) count as at its edge. That passed our mark. The tests of the method as it's run here weren't blind: the calculation, and our rules for which values count, were refined after results on those cases had been seen, though nothing was fitted to them."}, "values": {"host_band_gap_eV": 1.66, "stable_charges": [2, 1, 0], "transition_levels": [{"charges": "+2/+1", "above_valence_band_eV": 0.31, "below_conduction_band_eV": 1.35}, {"charges": "+1/0", "above_valence_band_eV": 0.81, "below_conduction_band_eV": 0.85}], "capture_of_a_carrier": {"check_of_the_relaxation_energy": {"method": "r²SCAN in VASP, on its own structures, corrected for each cell's size", "in_the_first_supercell_at_one_k_point_eV": 0.13, "in_128_atoms_with_four_k_points_eV": 0.13}, "charge_before": 1, "captures": "electron", "zero_phonon_line_eV": 0.85, "relaxation_energy_eV": 0.15, "mean_phonon_energy_meV": 35, "huang_rhys_factor": 4.3, "classical_barrier_to_nonradiative_capture_eV": 0.83, "emission_peak_if_radiative_eV": 0.7, "emission_width_at_300_K_eV": 0.22}}}, "DD-RSH-CAM": {"method": {"name": "DD-RSH-CAM supercell at one k-point, with the atoms relaxed from where r²SCAN left them after a search in PBEsol, and corrected for its size, with r²SCAN's changes of energy in a larger supercell of 128 atoms at four k-points", "program": "Our DFT code, after the semilocal runs in VASP 6.6.1, with our own scripts for the search, the relaxations and the size correction", "known_error": "As it's run here, against 9 measured levels of interstitials (all in Si or Ge), this method was 0.23 eV off on average, or 20% of the gap (54% at worst), and mostly too high, where guessing mid-gap is 26% off. Any that it didn't find in the gap (2) count as at its edge. That missed our pass mark, since it lacked over a fifth of the levels. It gave no value for 1 more. As it's run here, against 31 measured levels of 4d and 5d metals on a site (21 in Si or Ge), this method was 0.17 eV off on average, or 13% of the gap (32% at worst), and mostly too high, where guessing mid-gap is 25% off. Any that it didn't find in the gap (6) count as at its edge. That passed our mark. It gave no value for 2 more. The tests of the method as it's run here weren't blind: the calculation, and our rules for which values count, were refined after results on those cases had been seen, though nothing was fitted to them."}, "values": {"host_band_gap_eV": 1.78, "stable_charges": [2, 1, 0], "transition_levels": [{"charges": "+2/+1", "above_valence_band_eV": 0.26, "below_conduction_band_eV": 1.53}, {"charges": "+1/0", "above_valence_band_eV": 0.73, "below_conduction_band_eV": 1.05}], "capture_of_a_carrier": {"check_of_the_relaxation_energy": {"method": "r²SCAN in VASP, on its own structures, corrected for each cell's size", "in_the_first_supercell_at_one_k_point_eV": 0.13, "in_128_atoms_with_four_k_points_eV": 0.13}, "charge_before": 1, "captures": "electron", "zero_phonon_line_eV": 1.05, "relaxation_energy_eV": 0.16, "mean_phonon_energy_meV": 34, "huang_rhys_factor": 4.7, "classical_barrier_to_nonradiative_capture_eV": 1.24, "emission_peak_if_radiative_eV": 0.89, "emission_width_at_300_K_eV": 0.23}}}}, "agreement": "The functionals r²SCAN, HSE06 and DD-RSH-CAM agree that this defect can turn positive (a donor level), and that it is stable at a charge of +2, +1 and 0. A level counts here however deep it is, and needn't dope the crystal. Of the levels that can be compared, (+1/0) differs most: r²SCAN, HSE06 and DD-RSH-CAM put it 54%, 49% and 41% of the way up their gaps, and differ by 13% of the gap. These results aren't independent: the hybrids start from r²SCAN's structures and spins, or from each other's, and try no other charge, and r²SCAN takes HSE06's band edges.", "formation_energy_from_the_elements_in_mid_gap": {"about": "The guest comes from its element at 0 K, and any atom that it replaces returns to its own, so no compound limits their chemical potentials. The Fermi level is in the middle of HSE06's gap, and each method has its own lowest charge there. The elements have r²SCAN's structures and magnetic orders in each method, but for weak moments and moves worth under 0.05 eV, and any change that r²SCAN found in a larger supercell is added in each. Unless it's noted otherwise, the r²SCAN and rev-vdW-DF2 values are VASP's, shifted by our DFT code's difference from it on single points in r²SCAN. The HSE06 value comes from the same code and supercells as its levels, with no dispersion forces. The rev-vdW-DF2 value comes from single points in VASP on r²SCAN's structures and spins, at each charge within 0.5 eV of the lowest in r²SCAN. HSE06's and rev-vdW-DF2's formation energies haven't been checked against measurements. The charge in mid-gap is +1 in r²SCAN, 0 in HSE06, +1 in rev-vdW-DF2. HSE06's value rests on elemental Ru, and a hybrid is poorly suited to a metal with partly filled d bands.", "r²SCAN": {"program": "VASP, shifted towards our DFT code", "charge": 1, "energy_eV": 2.07}, "HSE06": {"program": "our DFT code", "charge": 0, "energy_eV": 1.64, "by_charge_with_fermi_level_at_valence_band_top_eV": {"+2": 0.52, "+1": 0.83, "0": 1.64}}, "rev-vdW-DF2": {"program": "VASP, shifted towards our DFT code", "charge": 1, "energy_eV": 2.25}, "agreement": {"on_the_sign": "they agree", "spread_eV": 0.61, "spread_as_percent_of_the_mean_size": 31}}, "explaining_quantities": {"about": "These are for the first supercell, and the charges that came out stable, except those whose energy is only an estimate. Each functional relaxes from the last one's structure, and stops once it's predicted to gain under 8 meV more (16 in r²SCAN, after its first step), so distances may be a few hundredths of an Å off its own minimum, or still the last one's. One k-point can split bonds that should be equal, by as much as 6% for a soft centre in a narrow gap, and so a splitting of that size doesn't show a real distortion. A guest's move off its site may be false too. Orbitals are Kohn–Sham ones at the supercell's one k-point, which misses the band edges, and count from that functional's own valence-band top with no correction for the cell's charge, so they aren't transition levels. The nearest atoms needn't all be bonded.", "host_band_edges_on_r²SCAN's_structure_with_the_mean_potentials_aligned": {"r²SCAN": {"valence_band_top_eV": 0.0, "conduction_band_bottom_eV": 1.37}, "HSE06": {"valence_band_top_eV": -0.25, "conduction_band_bottom_eV": 1.4}}, "host_static_permittivity_in_r²SCAN_principal_values": [10.5, 10.5, 10.5], "r²SCAN": {"moments_and_shares": "within VASP's atomic spheres", "by_charge": {"+2": {"nearest_atoms_Å": {"Al": [2.58, 2.62, 2.62, 2.66], "As": [2.77, 2.77, 2.84, 2.84, 2.88], "Sb": [2.85]}, "largest_move_of_a_host_atom_Å": 0.13, "the_cell's_moment_μB": 0, "highest_filled_orbital": {"eV": -0.24, "percent_on_the_guest": 5}, "lowest_empty_orbital": {"eV": 0.78, "percent_on_the_guest": 65}}, "+1": {"nearest_atoms_Å": {"Al": [2.56, 2.57, 2.57, 2.64], "As": [2.82, 2.85, 2.85, 2.91, 2.91], "Sb": [2.84]}, "largest_move_of_a_host_atom_Å": 0.09, "the_cell's_moment_μB": 1, "moment_on_the_guest_μB": 0.8, "highest_filled_orbital": {"eV": 0.49, "percent_on_the_guest": 62}, "lowest_empty_orbital": {"eV": 0.86, "percent_on_the_guest": 63}}, "0": {"nearest_atoms_Å": {"Al": [2.53, 2.54, 2.55, 2.58], "As": [2.87, 2.88, 2.89, 2.89, 2.91], "Sb": [2.92]}, "largest_move_of_a_host_atom_Å": 0.06, "the_cell's_moment_μB": 2, "moment_on_the_guest_μB": 1.48, "highest_filled_orbital": {"eV": 0.73, "percent_on_the_guest": 61}, "lowest_empty_orbital": {"eV": 1.82, "percent_on_the_guest": 16}}}}, "HSE06": {"moments_and_shares": "Hirshfeld's and Voronoi's, in our DFT code", "by_charge": {"+2": {"nearest_atoms_Å": {"Al": [2.6, 2.63, 2.63, 2.67], "As": [2.77, 2.77, 2.81, 2.81, 2.85], "Sb": [2.84]}, "largest_move_of_a_host_atom_Å": 0.14, "the_cell's_moment_μB": 0, "highest_filled_orbital": {"eV": -0.26, "percent_on_the_guest": 2}, "lowest_empty_orbital": {"eV": 1.29, "percent_on_the_guest": 44}}, "+1": {"nearest_atoms_Å": {"Al": [2.57, 2.57, 2.57, 2.65], "As": [2.79, 2.84, 2.85, 2.9, 2.9], "Sb": [2.83]}, "largest_move_of_a_host_atom_Å": 0.1, "the_cell's_moment_μB": 1, "moment_on_the_guest_μB": 0.76, "highest_filled_orbital": {"eV": 0.28, "percent_on_the_guest": 33}, "lowest_empty_orbital": {"eV": 1.4, "percent_on_the_guest": 42}}, "0": {"nearest_atoms_Å": {"Al": [2.53, 2.54, 2.55, 2.58], "As": [2.87, 2.88, 2.88, 2.89, 2.9], "Sb": [2.91]}, "largest_move_of_a_host_atom_Å": 0.06, "the_cell's_moment_μB": 2, "moment_on_the_guest_μB": 1.45, "highest_filled_orbital": {"eV": 0.58, "percent_on_the_guest": 34}, "lowest_empty_orbital": {"eV": 2.12, "percent_on_the_guest": 2}}}}, "DD-RSH-CAM": {"moments_and_shares": "Hirshfeld's and Voronoi's, in our DFT code", "by_charge": {"+2": {"nearest_atoms_Å": {"Al": [2.6, 2.64, 2.64, 2.68], "As": [2.76, 2.76, 2.81, 2.81, 2.84], "Sb": [2.84]}, "largest_move_of_a_host_atom_Å": 0.15, "the_cell's_moment_μB": 0, "highest_filled_orbital": {"eV": -0.27, "percent_on_the_guest": 1}, "lowest_empty_orbital": {"eV": 1.58, "percent_on_the_guest": 44}}, "+1": {"nearest_atoms_Å": {"Al": [2.57, 2.57, 2.57, 2.65], "As": [2.79, 2.85, 2.85, 2.9, 2.9], "Sb": [2.83]}, "largest_move_of_a_host_atom_Å": 0.1, "the_cell's_moment_μB": 1, "moment_on_the_guest_μB": 0.85, "highest_filled_orbital": {"eV": 0.05, "percent_on_the_guest": 24}, "lowest_empty_orbital": {"eV": 1.58, "percent_on_the_guest": 40}}, "0": {"nearest_atoms_Å": {"Al": [2.53, 2.54, 2.55, 2.58], "As": [2.87, 2.88, 2.88, 2.9, 2.9], "Sb": [2.92]}, "largest_move_of_a_host_atom_Å": 0.06, "the_cell's_moment_μB": 2, "moment_on_the_guest_μB": 1.56, "highest_filled_orbital": {"eV": 0.32, "percent_on_the_guest": 26}, "lowest_empty_orbital": {"eV": 2.24, "percent_on_the_guest": 1}}}}}, "structure": {"host": {"relaxed_in": "r²SCAN", "relaxed_by": "our DFT code", "cell": {"a": 11.485}, "sites": [["Al", "16e", 0.13, 0.13, 0.13], ["Al", "16e", 0.6246, 0.6246, 0.6246], ["Sb", "4a", 0, 0, 0], ["As", "4b", 0.5, 0.5, 0.5], ["As", "24g", 0.5005, 0.25, 0.25]], "starting_structure": "an ordered model of a disordered alloy, made by putting other elements into a structure from the Materials Project or the Crystallography Open Database and relaxing it with the learned potential PET-OMat"}, "defect_in_r²SCAN": {"supercell_vectors_Å": [[0.0, 11.485, 0.0], [-11.485, 0.0, 0.0], [0.0, 0.0, 11.485]], "the_16_nearest_atoms_from_the_guest_by_charge_Å": {"+2": [["Al", 1.52, 1.52, -1.42], ["Al", 1.45, -1.53, 1.56], ["Al", -1.53, 1.45, 1.56], ["Al", -1.59, -1.59, -1.42], ["As", 2.77, -0.06, 0.04], ["As", -0.06, 2.77, 0.04], ["As", -0.01, -2.84, 0.02], ["As", -2.84, -0.01, 0.02], ["Sb", -0.05, -0.05, -2.85], ["As", -0.03, -0.03, 2.88], ["Al", 1.49, 4.2, 1.41], ["Al", 4.2, 1.49, 1.41], ["Al", -1.55, -4.26, 1.41], ["Al", -4.26, -1.55, 1.41], ["Al", -1.49, 4.27, -1.44], ["Al", 4.27, -1.49, -1.44]], "+1": [["Al", 1.52, 1.52, -1.39], ["Al", 1.46, -1.52, 1.47], ["Al", -1.52, 1.46, 1.47], ["Al", -1.59, -1.59, -1.39], ["As", -0.02, -0.02, 2.82], ["Sb", -0.05, -0.05, -2.84], ["As", 2.85, -0.05, 0.0], ["As", -0.05, 2.85, 0.0], ["As", -0.02, -2.91, -0.01], ["As", -2.91, -0.02, -0.01], ["Al", 1.48, 4.22, 1.38], ["Al", 4.22, 1.48, 1.38], ["Al", 1.42, 1.42, 4.27], ["Al", -1.47, -1.47, 4.27], ["Al", -1.54, -4.29, 1.38], ["Al", -4.29, -1.54, 1.38]], "0": [["Al", 1.44, -1.47, 1.47], ["Al", -1.48, 1.46, 1.46], ["Al", 1.49, 1.51, -1.41], ["Al", -1.54, -1.52, -1.41], ["As", 2.87, -0.01, -0.01], ["As", -0.02, 0.0, 2.88], ["As", -0.03, 2.89, -0.01], ["As", -0.01, -2.89, -0.01], ["As", -2.91, 0.01, -0.02], ["Sb", -0.02, 0.0, -2.92], ["Al", 4.23, 1.5, 1.37], ["Al", 1.48, 4.25, 1.37], ["Al", -1.52, -4.26, 1.37], ["Al", -4.28, -1.5, 1.37], ["Al", 1.42, 1.43, 4.29], ["Al", -1.46, -1.44, 4.29]]}}}, "notes": {"on all the methods": ["Charges from +4 to −2 were calculated, in a supercell of 64 atoms whose images lie 11.5 Å apart. There, at one mean-value k-point, away from Γ, VASP relaxed 186 defect structures with PBEsol, and then, with r²SCAN, the best at each charge that the defect held. A relaxation stops, often at its first step in the second functional, once it is predicted to gain under 4 meV more in the first or 8 meV in the second (16 after its first step), and that gain is counted. One that runs out of steps may have up to 50 meV left. The size correction (after Kumagai and Oba) uses a static permittivity of 10.5. Of the structures in PBEsol, 120 began from random places, at charges of +2, +1, 0, −1 and −2. An earlier best structure at each such charge was also relaxed further in PBEsol, towards a tolerance of 0.2 meV. Where PBEsol left other forms near the best there, the lowest few were relaxed in r²SCAN too. Last, eight in PBEsol began from the best structure of a nearby charge. That stage found no clearly lower state that is counted.", "Only its likeliest places and some random ones were calculated, so a lower one may have been missed.", "A guest that takes a host atom's site, and leaves that atom between the others, can count as this defect too, but the search often misses such forms. The values aren't compared with those of the two as separate defects, which may cost less.", "Only the nearest neighbours are listed, so longer bonds may be left out.", "Every value leaves out spin–orbit coupling, which in r²SCAN narrows the host's gap by 0.13 eV (9%).", "The host was relaxed with its symmetry kept. On a coarser k-mesh that both codes took, VASP's gap with the supercell's PAW files differs from our DFT code's in HSE06 by +0.020 eV (+1.2%), and in DD-RSH-CAM by +0.085 eV (+4.8%). The conduction-band bottom is set by our DFT code's gap, so depths below it from VASP's cells would change by as much against VASP's own.", "DD-RSH-CAM's share of exact exchange comes from the electronic permittivity in r²SCAN, and wasn't made self-consistent. Fitted to the screening in the random-phase approximation on r²SCAN's bands, its inverse range is 1.18 Å⁻¹.", "The search can still miss a lower structure. In 91 settled defects of a random sample, twelve further random starting structures at each charge that they held lowered the least energy at some Fermi level by over 0.1 eV in 11, in r²SCAN's first supercell. The median of those falls was 0.4 eV (17% of the gap), and the largest 1.9 eV. Counting unstable charges too, 27 of 424 states fell by over 0.1 eV. This record's search had one more round than was tested there, and how often that still misses a structure wasn't measured.", "To scale any error here, 0.1 eV is 6% of this crystal's gap in HSE06. The tests and other runs of ours that the methods' notes cite mostly used earlier builds of the programs."], "on r²SCAN": ["Aligned by the mean electrostatic potential, HSE06's valence-band top lies 0.25 eV below r²SCAN's, and its conduction-band bottom 0.03 eV above r²SCAN's, whose gap is 1.37 eV with the supercell's settings. Unless it is said below, a deep level stays put while those edges move, so its depth changes by that edge's shift.", "With r²SCAN, VASP also relaxed the states that are stable or nearly so in a larger supercell, of 128 atoms whose images lie 16.2 Å apart, and corrected them likewise. That changed their energies by +0.06 eV at +2, +0.02 eV at +1, +0.01 eV at 0 and +0.08 eV at −1. In that cell they and the perfect crystal were last relaxed with four k-points in place of one, which by itself changed their energies by up to 0.05 eV. The results include those changes, while the structures and the relaxation that follows a capture are the first cell's. Any other charge takes the change of the nearest one that was repeated. Counting from the valence-band top, the first cell alone gave (+2/+1) at 0.48 eV; (+1/0) at 0.90 eV.", "No negative state was found to be stable in the gap (though the crossing (0/−1) lies only 0.32 eV inside the conduction band).", "At a charge of +2, it has 4 Al at 2.58 to 2.66 Å, 5 As at 2.77 to 2.88 Å and 1 Sb at 2.85 Å. At a charge of +1, with one unpaired electron and 84% of the atoms' spin on one Ru, it has 4 Al at 2.56 to 2.64 Å, 5 As at 2.82 to 2.91 Å and 1 Sb at 2.84 Å. At a charge of 0, with two unpaired electrons and 86% of the atoms' spin on one Ru, it has 4 Al at 2.53 to 2.58 Å, 5 As at 2.87 to 2.91 Å and 1 Sb at 2.92 Å.", "At a charge of −2 it or the atoms near it can rearrange, but the best such structure that was found misses being stable by 0.46 eV where it comes nearest: it has 6 Al at 2.54 to 2.90 Å and 4 As at 2.60 to 2.77 Å.", "These energies put the crystal 20 meV per atom above its competing phases of other formulas, which is within the functional's error, so it is taken as level with them, which narrows the chemical potentials' range or fixes them. From its element at 0 K, whatever else that would form, it costs 1.22 eV less.", "At a charge of 0 the defect can capture a hole from the valence-band top, which frees 0.89 eV. The atoms then move, by 1.4 amu^½ Å in mass-weighted distance, and give 0.14 eV to phonons, so the emission peaks at 0.75 eV. Of that relaxation, 0.03 eV is the correction for the cell's size, mostly for the ions' polarisation beyond it. The motion and its forces are only those within the cell. By the forces that set off that motion, the phonons' mean energy is 35 meV, and so the Huang–Rhys factor is 4.0. That makes the band 0.17 eV wide at half its height in the cold, and 0.22 eV at 300 K. The two states' parabolas cross 0.99 eV up, which is the classical barrier to capture without light. Any error in HSE06's gap passes into these energies. Stiff modes rule the phonons' mean energy, so the Huang–Rhys factor is a lower bound. This isn't the light of a transition within Ru's own d or f shells, which wasn't calculated. In our tests of an earlier version of this method in GaN, emission peaks were 0.15 to 0.9 eV too low, or 4 to 26% of its gap.", "Where Ru has a partly filled d or f shell, its levels are less sure, since r²SCAN misplaces such a shell.", "With the Fermi level at the valence-band top, the formation energy is 4.59 eV at a charge of +4 and 3.78 eV at +3. By these runs those charges are never stable, and in a larger cell the defect may not keep them.", "The chemical potentials rest on energies at 0 K in r²SCAN, by our DFT code, of the elements, the host and any competing phases, each relaxed within its symmetry and searched for lower magnetic states in small cells. Those phases were picked from lists of known and predicted crystals by earlier calculations and learned potentials' estimates, so one may have been missed. Unmeasured cells that seem to be only the host with a little of the guest weren't counted."], "on HSE06": ["Our DFT code then relaxed the perfect cell and seven of the defect's structures in HSE06, on the same lattice. The perfect cell's atoms moved by up to 0.01 Å, which gained 0.00 eV, and the defect's structures were given the same moves beforehand. The valence-band top and the gap of 1.66 eV are HSE06's by our DFT code for the crystal's own cell, whose atoms were relaxed likewise, but on a k-mesh and with its symmetry kept. That widened the gap by 0.01 eV.", "At each structure's end our DFT code searched for a lower electronic state, with the net spin free. The atoms were held in that search, so it can miss a state that is lower only once they have moved. For the states that count it found none more than 0.03 eV lower.", "With r²SCAN, VASP also relaxed the states that are stable or nearly so in a larger supercell, of 128 atoms whose images lie 16.2 Å apart, and corrected them likewise. That changed their energies by +0.06 eV at +2, +0.02 eV at +1, +0.01 eV at 0 and +0.08 eV at −1. In that cell they and the perfect crystal were last relaxed with four k-points in place of one, which by itself changed their energies by up to 0.05 eV. HSE06 wasn't run in that cell, and its energies at those charges are given the same changes. Any other charge takes the change of the nearest one that was repeated.", "As the Fermi level rises through the gap, the defect's charge goes from +2 to +1, then 0. (+2/+1) lies 0.31 eV above the valence-band top and 1.35 eV below the conduction-band bottom. (+1/0) lies 0.81 eV above the valence-band top and 0.85 eV below the conduction-band bottom. No negative state was found to be stable in the gap (though the crossing (0/−1) lies only 0.40 eV inside the conduction band).", "Counting from the valence-band top, the study from r²SCAN's energies, in HSE06's gap of 1.65 eV on r²SCAN's structure, has (+2/+1) at 0.44 eV; (+1/0) at 0.89 eV.", "At a charge of +2, it has 4 Al at 2.60 to 2.67 Å, 5 As at 2.77 to 2.85 Å and 1 Sb at 2.84 Å. At a charge of +1, with one unpaired electron and 70% of the atoms' spin on one Ru, it has 4 Al at 2.57 to 2.65 Å, 5 As at 2.79 to 2.90 Å and 1 Sb at 2.83 Å. At a charge of 0, with two unpaired electrons and 72% of the atoms' spin on one Ru, it has 4 Al at 2.53 to 2.58 Å, 5 As at 2.87 to 2.90 Å and 1 Sb at 2.91 Å.", "At a charge of −2 it can rearrange, but the best such structure that was found misses being stable by 0.59 eV where it comes nearest: it has 6 Al at 2.53 to 2.90 Å and 4 As at 2.59 to 2.77 Å.", "The defect's own relaxation in HSE06 gained 0.04 eV at +4, 0.26 eV at +3, 0.02 eV at +2, 0.02 eV at +1, 0.02 eV at 0, 0.02 eV at −1 and 0.02 eV at −2.", "At a charge of +1 the defect can capture an electron from the conduction-band bottom, which frees 0.85 eV. The atoms then move, by 1.6 amu^½ Å in mass-weighted distance, and give 0.15 eV to phonons, so the emission peaks at 0.70 eV. Of that relaxation, 0.03 eV is the correction for the cell's size, mostly for the ions' polarisation beyond it. The motion and its forces are only those within the cell. By the forces that set off that motion, the phonons' mean energy is 35 meV, and so the Huang–Rhys factor is 4.3. That makes the band 0.17 eV wide at half its height in the cold, and 0.22 eV at 300 K. The two states' parabolas cross 0.83 eV up, which is the classical barrier to capture without light. Any error in HSE06's gap passes into these energies. Stiff modes rule the phonons' mean energy, so the Huang–Rhys factor is a lower bound. This isn't the light of a transition within Ru's own d or f shells, which wasn't calculated. This hybrid's light, as it's calculated here, wasn't checked against measurement.", "Where Ru has a partly filled d or f shell, its levels are less sure, since its starting structures and spins come from semilocal functionals, and a hybrid too can misplace such a shell."], "on DD-RSH-CAM": ["Our DFT code then relaxed the perfect cell and seven of the defect's structures in DD-RSH-CAM, on the same lattice. The perfect cell's atoms moved by up to 0.01 Å, which gained 0.00 eV, and the defect's structures were given the same moves beforehand. The valence-band top and the gap of 1.78 eV are DD-RSH-CAM's by our DFT code for the crystal's own cell, whose atoms were relaxed likewise, but on a k-mesh and with its symmetry kept. That hardly changed the gap. DD-RSH-CAM's share of exact exchange falls from 100% at short range to 12% at long range, which is the inverse of the crystal's electronic permittivity, and is half way between at 0.4 Å.", "At each structure's end our DFT code searched for a lower electronic state, with the net spin free. The atoms were held in that search, so it can miss a state that is lower only once they have moved. For the states that count it found none more than 0.03 eV lower.", "With r²SCAN, VASP also relaxed the states that are stable or nearly so in a larger supercell, of 128 atoms whose images lie 16.2 Å apart, and corrected them likewise. That changed their energies by +0.06 eV at +2, +0.02 eV at +1, +0.01 eV at 0 and +0.08 eV at −1. In that cell they and the perfect crystal were last relaxed with four k-points in place of one, which by itself changed their energies by up to 0.05 eV. DD-RSH-CAM wasn't run in that cell, and its energies at those charges are given the same changes. Any other charge takes the change of the nearest one that was repeated.", "As the Fermi level rises through the gap, the defect's charge goes from +2 to +1, then 0. (+2/+1) lies 0.26 eV above the valence-band top and 1.53 eV below the conduction-band bottom. (+1/0) lies 0.73 eV above the valence-band top and 1.05 eV below the conduction-band bottom. No negative state was found to be stable in the gap.", "Counting from the valence-band top, the study from r²SCAN's energies, in HSE06's gap of 1.7 eV, has (+2/+1) at 0.44 eV; (+1/0) at 0.89 eV. That puts (+2/+1) 1.21 eV and (+1/0) 0.76 eV below HSE06's conduction-band bottom.", "At a charge of +2, it has 4 Al at 2.60 to 2.68 Å, 5 As at 2.76 to 2.84 Å and 1 Sb at 2.84 Å. At a charge of +1, with one unpaired electron and 75% of the atoms' spin on one Ru, it has 4 Al at 2.57 to 2.65 Å, 5 As at 2.79 to 2.90 Å and 1 Sb at 2.83 Å. At a charge of 0, with two unpaired electrons and 78% of the atoms' spin on one Ru, it has 4 Al at 2.53 to 2.58 Å, 5 As at 2.87 to 2.90 Å and 1 Sb at 2.92 Å.", "The defect's own relaxation in DD-RSH-CAM gained 0.04 eV at +4, 0.30 eV at +3, 0.03 eV at +2, 0.02 eV at +1, 0.02 eV at 0, 0.02 eV at −1 and 0.03 eV at −2.", "At a charge of +1 the defect can capture an electron from the conduction-band bottom, which frees 1.05 eV. The atoms then move, by 1.7 amu^½ Å in mass-weighted distance, and give 0.16 eV to phonons, so the emission peaks at 0.89 eV. Of that relaxation, 0.03 eV is the correction for the cell's size, mostly for the ions' polarisation beyond it. The motion and its forces are only those within the cell. By the forces that set off that motion, the phonons' mean energy is 34 meV, and so the Huang–Rhys factor is 4.7. That makes the band 0.17 eV wide at half its height in the cold, and 0.23 eV at 300 K. The two states' parabolas cross 1.2 eV up, which is the classical barrier to capture without light. Any error in DD-RSH-CAM's gap passes into these energies. Stiff modes rule the phonons' mean energy, so the Huang–Rhys factor is a lower bound. This isn't the light of a transition within Ru's own d or f shells, which wasn't calculated. This hybrid's light, as it's calculated here, wasn't checked against measurement.", "Where Ru has a partly filled d or f shell, its levels are less sure, since its starting structures and spins come from semilocal functionals, and a hybrid too can misplace such a shell. That near the valence-band top, and at so high a charge, (+2/+1) may not lie in the gap at all, given the error of the correction for the cell's size."]}, "run_times": ["HSE06 single point, with a search for lower states, in our DFT code, 2 runs (64 to 65 atoms): 387 to 422 s each on 8 vCPUs (Intel Xeon).", "HSE06 relaxation, with a search for lower states, in our DFT code, 8 runs (64 to 65 atoms): 137 to 3,054 s each on 8 vCPUs (AMD EPYC, Intel Xeon).", "HSE06 band edges of the host in our DFT code, 2 runs (16 atoms): 43 s each on 16 vCPUs (Intel Xeon).", "HSE06 relaxation of the host's own cell in our DFT code (16 atoms): 30 s on 8 vCPUs (AMD EPYC).", "DD-RSH-CAM single point, with a search for lower states, in our DFT code, 2 runs (64 to 65 atoms): 509 to 1,060 s each on 8 vCPUs (Intel Xeon).", "DD-RSH-CAM relaxation, with a search for lower states, in our DFT code, 8 runs (64 to 65 atoms): 352 to 2,812 s each on 8 vCPUs (AMD EPYC, Intel Xeon).", "DD-RSH-CAM band edges of the host in our DFT code (16 atoms): 89 s on 16 vCPUs (Intel Xeon).", "DD-RSH-CAM relaxation of the host's own cell in our DFT code (16 atoms): 45 s on 8 vCPUs (AMD EPYC).", "HSE06 single point of a reference in our DFT code (2 atoms): 35 s on 8 vCPUs (AMD EPYC).", "r²SCAN single point, with a search for lower states, in our DFT code, 4 runs (64 to 65 atoms): 37 to 192 s each on 8 vCPUs (AMD EPYC, Intel Xeon).", "r²SCAN single point of a reference in our DFT code (2 atoms): 6 s on 8 vCPUs (AMD EPYC).", "G₀W₀ of the host in our DFT code (16 atoms): 35 s on 16 vCPUs (AMD EPYC).", "G₀W₀ of a doped supercell in our DFT code (65 atoms): 76 s on 16 vCPUs (Intel Xeon)."]}